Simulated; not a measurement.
{"formula": "Nb2Pd3Se8", "space_group": "Pbam", "property": "spin–orbit splittings at the band edges", "method": {"name": "r²SCAN with spin–orbit coupling", "program": "dft", "known_error": "In our tests on 11 semiconductors with no atom heavier than tellurium, r²SCAN's split-off energies were typically 5% under the measured ones (in Carrier and Wei, arXiv:cond-mat/0403409), while its gaps are usually too narrow, and its spin splittings have had only one test against measurement (Sakano et al., arXiv:1205.3005)."}, "notes": ["The bands, and so the gap, were made self-consistent with spin–orbit coupling, with no atom moved.", "The crystal has an inversion, which with time reversal keeps every level twofold, so no band's spins are split.", "Coordinates of k are in the reciprocal axes of the conventional cell."], "structure": {"cell": {"a": 11.029, "b": 15.384, "c": 3.592}, "sites": [["Pd", "2a", 0, 0, 0], ["Pd", "4g", 0.1398, 0.2776, 0], ["Nb", "4h", 0.2, 0.8776, 0.5], ["Se", "4g", 0.0316, 0.8427, 0], ["Se", "4g", 0.2227, 0.0011, 0], ["Se", "4h", 0.0672, 0.3756, 0.5], ["Se", "4h", 0.2341, 0.7131, 0.5]], "relaxed_in": "r²SCAN", "starting_structure": "a calculated one from the Materials Project"}, "values": {"r²SCAN_gap_without_the_coupling_eV": 0.7, "r²SCAN_gap_with_the_coupling_eV": 0.7, "valence_top_at": "near k = (0, 0.42, 0)", "conduction_bottom_at": "Γ", "valence_spin_splitting_meV": 0, "valence_spin_splitting_coefficient_α_eV_Å": 0, "conduction_spin_splitting_meV": 0, "conduction_spin_splitting_coefficient_α_eV_Å": 0}, "ground_state": {"method": "r²SCAN", "program": "dft", "energy_above_hull_meV_per_atom": 0, "magnetic_order": "none"}, "notes_on_the_results": {"notes": ["Without the coupling, neither edge is a threefold level that lies clear of the other bands, so no split-off energy is given.", "The remaining notes are on the crystal's structure and ground state.", "At its size, the gap in r²SCAN is typically 20 to 40% too narrow, by our tests, and can be under half the real one."]}, "run_times": {"this_property": ["r²SCAN+SOC single point with band energies (26 atoms, 24 k-points, with a search for the band edges over many further k-points): 67 s on 16 vCPUs (AMD EPYC)."]}}